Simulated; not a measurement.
{"formula": "Y4Mg3Au", "space_group": "P4/mmm", "property": "Mössbauer parameters", "of": {"nucleus": "197Au"}, "method": {"name": "r²SCAN", "program": "dft", "known_error": "Those of linear gold(I) were 11 to 38% too small, and those of square-planar gold(III) up to 1.9 mm/s off, most of all where the measured one is near zero. These runs use the DFT code's usual PAW data, as the ground state did."}, "notes": ["The hyperfine field rests on the calculated magnetic order, leaves out its orbital and dipolar parts, which can be as large, and isn't given as a value. It has hardly been tested at this nucleus, and may be several times off.", "Spin–orbit coupling is left out, which can move the gradients at and beside Au. In our tests it moved some heavy elements' by next to nothing, and Bi's in Bi₂Se₃ by over half.", "The gradients are those of the magnetic state, whose order, uneven filling of the orbitals or slight distortion can give a site a gradient or an asymmetry that the structure's symmetry forbids.", "The line was fitted to shifts from −1.47 to +2.45 mm/s, so one outside that range may be further off."], "caution": "The crystal's structure or ground state is in some doubt; see the notes after the results.", "structure": {"cell": {"a": 3.713, "c": 15.29}, "sites": [["Y", "2g", 0, 0, 0.1307], ["Y", "2g", 0, 0, 0.3894], ["Mg", "1c", 0.5, 0.5, 0], ["Mg", "2h", 0.5, 0.5, 0.2566], ["Au", "1d", 0.5, 0.5, 0.5]], "relaxed_in": "r²SCAN", "starting_structure": "a calculated one from the Alexandria database"}, "values": {"sites": {"Au": {"isomer_shift_mm_per_s": null, "quadrupole_splitting_mm_per_s": -1.4, "Vzz_1e21_V_per_m2": -13.2, "asymmetry": 0, "Vzz_axis": "along c", "contact_hyperfine_field_T": null}}}, "ground_state": {"method": "r²SCAN", "program": "dft", "energy_above_hull_meV_per_atom": 27, "magnetic_order": "ferromagnetic", "kind_of_order_is_decided_in_this_method": false}, "notes_on_the_results": {"notes": ["The parameters are for atoms at rest. Velocities are for the γ ray of 77.3 keV. The splitting has the sign of eQVzz, for the ground level's tabulated quadrupole moment Q of +547 mb (Stone, IAEA, INDC(NDS)-0833, 2021).", "At Au the isomer shift comes out as +5.86 mm/s.", "At Au the calculation gives a contact hyperfine field of +0.4 T, counted as positive along the crystal's net spin moment.", "By Löwdin's projections in the DFT code, Au's d orbitals hold 9.59 electrons, and dxy + dx²−y² − (dxz + dyz)/2 − dz² is 0.00, with z along the axis of Vzz. These counts move charge from anions to cations, so they compare only between sites with like neighbours, and to about 0.03 electron. A positive imbalance makes Vzz more positive, but uneven p orbitals, which aren't counted, often outweigh it.", "The isomer shift is against a source in Pt, from the density at the nucleus by a straight line that is fitted to the measured shifts of 12 sites. It misses those by nearly a fifth of their range, so the shift isn't given as a value.", "The remaining notes are on the crystal's structure and ground state.", "The magnetic order is undecided, since a rougher run with opposed spins, which are slight within the atomic spheres, ended near or below parallel spins and wasn't followed up. DFT often gives a metal weak moments that the real one lacks, so this one's may not be real."]}, "run_times": {"this_property": ["r²SCAN single point with electric field gradients (8 atoms, 1,936 k-points, spin-polarised): 1.9 min on 4 vCPUs (Intel Xeon).", "r²SCAN single point with electric field gradients on a coarser k-mesh as a check (8 atoms, 864 k-points, spin-polarised): 2.4 min on 4 vCPUs (Intel Xeon).", "r²SCAN single point (8 atoms, 400 k-points, spin-polarised): 87 s on 4 vCPUs (AMD EPYC).", "Together these used 23 vCPU-minutes."]}}